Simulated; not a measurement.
{"film": "amorphous InGaZnO₄ (cooled at 270 K/ps)", "defect": "one H in an oxygen vacancy", "method": "Plane-wave PAW DFT in VASP 6.6.1, with the potentials In_d, Ga_d_GW, Zn, O and H, at 450 eV, in a periodic amorphous cell of about 72 metal atoms, made self-consistent at the one k-point (¼, ¼, ¼). Each run begins with a rough one in PBEsol, which in a charged cell gives a BRMIX warning, as it starts from neutral atoms. Every run is a single point at a structure that r²SCAN relaxed in our DFT code, in a cell that a learned potential had quenched. A defect's structure is a minimum from a search about one site. It needn't be the lowest there, nor its charge the stable one. The cell has one defect for about 100 O, and a uniform background cancels any charge. Its O are matched to the perfect film's by the least movement, which also names any vacant site, and a distance from the defect is from the nearest of that site and its H. r²SCAN and LAK are meta-GGAs, and HSE06 is a screened hybrid. A shift is a core electron's binding energy, as XPS sees it, less its element's mean in the perfect cell. An initial-state shift has no hole, and is that of the depth of r²SCAN's 1s level, for the metals too. A shift with the hole comes from the cost in total energy of taking an electron from one atom's O 1s, In 3d, Ga 2p or Zn 2p shell and out of the cell, while the valence electrons relax, without spin, and the atoms and the other core electrons are held. That cost less the 1s level's depth is set against its mean over eight O, or two atoms of that metal, drawn at random from the perfect cell, and the difference is added to the initial-state shift. A defect's cell is aligned with the perfect one on the levels of the half of the atoms that lie furthest from the defect. The atoms described are any hydroxyl's O, the nearest metal to any H on metal and, where electrons are trapped, the nearby metal or pair of metals whose spheres gain most s electrons in r²SCAN. Beside an H, those must also match the metals that hold the electrons in our DFT code. If that leaves no O or no metal, the most changed one is added, which is that within 4 Å whose 1s level the defect moves most, up or down. In, Ga and Zn count as bonded to O within 2.65, 2.35 and 2.5 Å, and to H within 2.45, 2.2 and 2.25, and H to O within 1.3.", "film's_making": "The film is modelled by 8 cubic, periodic and stoichiometric cells of 168 atoms, with no surface and no hydrogen of their own. A learned potential cooled each from a melt, at 270 K/ps from 1,900 to 700 K, at no pressure. r²SCAN relaxed the cells to zero pressure, though a cube keeps a shear stress of about 1 GPa, and aged them: it put a vacancy (neutral, and +2) or a proton at each O, or a hydride beside each metal atom, relaxed, undid that and relaxed again, and kept any form that was over 0.04 eV lower with no O–O or metal–metal bond. A wider search can still find lower ones. A sputtered or ALD film isn't made so, and its structure may differ.", "known_errors": "An initial-state shift can have the wrong sign beside a defect: in our first 450 or so defects, r²SCAN's hole added 0.4 to 1.0 eV at a hydroxyl, and took 0.3 to 1.0 eV from a metal with trapped electrons, 0.2 ± 0.1 from a hydride's metal and 0.1 ± 0.2 from an O beside a vacancy. Beside a charged defect that was alone, with no free carriers, the shifts would be roughly 0.2 eV higher for each positive charge and lower for each negative one, which can be 100% of them, and that isn't added. The few drawn atoms leave the zero of the shifts with a hole unsure by about 0.04 eV, or 8% of a shift of 0.5 eV. In five defects' cells, a cutoff of 600 eV or four k-points moved r²SCAN's shifts by at most 0.01 eV, or 2% of their mean size. Between gases, such shifts were within about 5% of those of PySCF with all electrons, though each metal had only two or three gases. No larger cell was tried, and no second code has repeated a film.", "lab_check": "Against hydroxyls' measured O 1s shifts in eight crystalline hydroxides and oxyhydroxides, r²SCAN's were 14% (0.16 eV) off on average, mostly too small, which passes our bar of 25%. LAK's and HSE06's were 12% off. In amorphous InGaZnO₄, ZnGa₂O₄ and ZnAl₂O₄, seven separations of O 1s from a metal's line, less the same in that metal's own oxide, were 92% (0.23 eV) off in r²SCAN, which misses that bar, though the sources themselves scatter by 0.1 to 0.3 eV. The shifts of metal–metal bonds in GaSe and InSe had the right sign and were 33% too small, but are too few for a test. No shift at a vacancy or a hydride was checked.", "series": "XPS shifts: single H atoms in oxygen vacancies in amorphous InGaZnO₄ (cooled at 270 K/ps)", "cell": {"name": "cell 8, site 125", "atoms_with_no_defect": "In24 Ga24 Zn24 O96", "side_Å": 12.96, "film's_density_g/cm³": 5.75}, "charge": "+1", "hydrogen_is": "H on metal", "metals_about_the_vacant_site_in_the_perfect_film": "InZn3", "atoms_within_4_Å_of_the_defect_or_described_below,_by_their_numbers_in_this_cell,_xyz_in_Å": "the vacant site: 0.26 -0.06 -0.24; H 167: 0.00 0.00 0.00; Zn 68: 0.06 1.28 1.05; Zn 52: -1.54 -0.68 -0.52; Zn 70: 1.91 1.01 -1.44; In 20: 1.26 -2.18 -0.82; O 160: 2.70 -0.71 -1.00; O 84: 0.06 2.01 -1.95; O 142: -0.82 -2.35 -1.25; O 158: -1.18 0.56 2.51; O 123: -2.67 0.61 -1.52; O 134: -2.82 -1.43 0.69; O 101: 1.73 -2.62 1.14; O 164: -0.21 3.15 0.88; O 163: 2.05 2.74 -0.64; Ga 27: -2.29 -0.97 2.36; O 147: 1.36 1.62 2.70; Ga 37: -1.46 1.63 -2.95; O 100: 1.05 -2.10 -3.16; Ga 45: 0.35 3.62 -0.84; Ga 32: 0.21 0.61 3.76; O 94: -3.36 1.39 1.24; O 72: 2.42 0.79 -3.31; O 85: -1.52 -0.13 -3.73; O 78: -1.24 -2.38 2.87", "atoms": [{"line": "O 1s of atom 160", "is": "the most changed O within 4 Å", "neighbours_(and_how_many_O_each_metal_has)": "Ga at 1.84 Å (4 O), Zn at 1.94 Å (4 O), In at 2.06 Å (5 O)", "from_the_defect_Å": 2.64, "in_the_perfect_film": "Ga at 1.79 Å (4 O), Zn at 2.01 Å (5 O), In at 2.06 Å (6 O)", "moved_from_there_Å": 0.12, "initial-state_shift_in_r²SCAN_eV": 0.43, "of_which_the_change_from_the_perfect_film_eV": 0.7, "shift_with_the_hole_eV": {"r²SCAN": 0.61, "LAK": 0.6, "HSE06": 0.62}}, {"line": "Zn 2p of atom 68", "is": "the nearest metal to an H on metal", "neighbours": "O at 1.90, 2.04 and 2.12 Å; H at 1.66 Å; nearest metal Ga at 2.79 Å", "from_the_defect_Å": 1.66, "in_the_perfect_film": "O at 1.89, 1.91, 2.10 and 2.11 Å; nearest metal Ga at 2.79 Å", "moved_from_there_Å": 0.16, "initial-state_shift_in_r²SCAN_eV": 1.22, "of_which_the_change_from_the_perfect_film_eV": 0.96, "shift_with_the_hole_eV": {"r²SCAN": 0.87, "LAK": 0.88, "HSE06": 0.91}}], "other_atoms_within_4_Å": {"columns": "the atom (and its neighbours), its distance from the defect in Å, its initial-state shift in r²SCAN, and the change in that from the perfect film, in eV", "rows": ["Zn 52 (3 O and 1 H, was 4 O) 1.76 1.10 0.88", "Zn 70 (4 O, was 5 O) 2.31 0.41 0.78", "In 20 (5 O, was 6 O) 2.41 0.57 0.47", "O 84 (Ga2Zn2) 2.70 0.14 0.28", "O 142 (InZn3) 2.73 0.74 0.51", "O 158 (Ga2Zn) 2.83 0.64 0.06", "O 123 (Ga3Zn) 3.14 1.05 0.16", "O 134 (Ga2Zn) 3.23 0.36 0.15", "O 101 (In2Zn) 3.26 -0.23 0.11", "O 164 (GaZn2) 3.28 -0.04 0.09", "O 163 (Ga2Zn) 3.35 -0.17 0.20", "Ga 27 (4 O) 3.42 0.18 0.06", "O 147 (InGaZn2) 3.43 0.91 0.05", "Ga 37 (5 O) 3.63 -0.03 0.12", "O 100 (In2Zn2) 3.65 0.33 0.25", "Ga 45 (5 O) 3.73 -0.13 0.16", "Ga 32 (4 O) 3.82 0.70 0.02", "O 94 (InGa2) 3.84 0.24 0.09", "O 72 (InZn3) 3.86 -0.20 0.13", "O 85 (InGa2Zn, was InGa2) 3.92 0.45 0.13", "O 78 (In2Ga) 3.93 0.16 0.02"]}, "initial-state_shifts_in_r²SCAN_of_the_cell's_95_O": {"mean_change_from_the_perfect_film_of_the_15_within_4_Å_eV": 0.2, "greatest_eV": {"here": 1.05, "at_the_same_sites_in_the_perfect_film": 0.92}, "number_over_+0.8_eV": {"here": 5, "at_the_same_sites_in_the_perfect_film": 5}}, "rough_addition_to_the_shifts_beside_the_defect_if_it_were_alone,_with_no_background_or_free_carriers,_as_a_point_charge_in_the_film's_calculated_static_permittivity_eV": 0.21, "mean_seconds_for_one_hole_on_16_vCPUs,_with_the_last_two_starting_from_r²SCAN's_orbitals": {"the start in PBEsol": 294, "r²SCAN": 452, "LAK": 526, "HSE06": 2658}, "run_times": ["r²SCAN ground state, with core levels and field gradients, in VASP, 2 runs (168 atoms): 676 to 765 s each on 16 vCPUs (AMD EPYC, Intel Xeon).", "single points with a core hole in r²SCAN, then LAK, then HSE06, in VASP, 2 runs (168 atoms): 3,516 to 4,346 s each on 16 vCPUs (AMD EPYC).", "LAK ground state, with core levels and field gradients, in VASP (168 atoms): 878 s on 16 vCPUs (AMD EPYC).", "HSE06 ground state, with core levels and field gradients, in VASP (168 atoms): 3,117 s on 16 vCPUs (Intel Xeon)."]}